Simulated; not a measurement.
{"formula": "Na3Tb2ScTe6", "space_group": "C2/m", "property": "effective masses", "method": {"name": "r²SCAN+rVV10 without spin–orbit coupling or phonons, as the bare bands' conductivity masses, averaged over each edge's carriers at 300 K", "program": "Our DFT code and BoltzTraP2 26.3.1", "known_error": "We have no test with 4f electrons in the core, and in our tests against HSE06 with spin–orbit coupling, r²SCAN's mean masses were 8% off for the electrons of 12 semiconductors and 13% off for the holes of nine, which were mostly too light."}, "notes": ["A carrier's mass is the harmonic mean over directions.", "The distance to the next band is the least at one k-point, among the states within 0.1 eV of the edge.", "Spin–orbit coupling on its heavy atoms can change the masses markedly.", "Real 4f levels, which are left out, can lie within the gap, and then take the place of a band edge.", "Coordinates of k are in the reciprocal axes of the conventional cell.", "The remaining notes are on the crystal's structure and ground state.", "Tb is calculated as trivalent, with its 4f electrons held in the core, so their moment and levels are left out. Its PAW file is pslibrary's, regenerated with an added f projector that was set by agreement with VASP.", "The gap in r²SCAN+rVV10 is typically 20 to 30% too narrow, by our tests.", "With spin–orbit coupling a gap in r²SCAN+rVV10 is usually too narrow, so it needn't be nearer the real one than the gap without.", "The ground state's values with spin–orbit coupling are our DFT code's without it, plus the changes that VASP finds in r²SCAN, since our DFT code can't add it with our PAW files that hold 4f electrons in the core."], "caution": "The crystal's structure or ground state is in some doubt; see the notes after the results.", "values": {"electron_mass_mₑ": 0.54, "electron_masses_by_direction_mₑ": {"along b": 0.45, "at 4° from a": 0.48, "at 4° from the normal to the ab plane": 0.78}, "electron_density_of_states_mass_mₑ": 1.3, "effective_density_of_conduction_states_at_300_K_per_cm3": 3.8e+19, "conduction_bottom_at": "zone-boundary point k = (0, 1, 0)", "distance_to_the_next_conduction_band_eV": 0.23, "hole_mass_mₑ": 0.48, "hole_masses_by_direction_mₑ": {"along a": 0.34, "along b": 0.35, "normal to the ab plane": 2.5}, "hole_density_of_states_mass_mₑ": 0.98, "effective_density_of_valence_states_at_300_K_per_cm3": 2.4e+19, "valence_top_at": "Γ", "distance_to_the_next_valence_band_eV": 0.0}, "structure": {"cell": {"a": 7.521, "b": 13.028, "c": 7.829, "beta": 108.71}, "sites": [["Na", "2a", 0, 0, 0], ["Na", "4g", 0, 0.3292, 0], ["Tb", "4h", 0, 0.1661, 0.5], ["Sc", "2d", 0, 0.5, 0.5], ["Te", "4i", 0.2563, 0, 0.732], ["Te", "8j", 0.238, 0.3391, 0.7318]], "relaxed_in": "r²SCAN+rVV10", "starting_structure": "a calculated one from the Alexandria database"}, "ground_state": {"method": "r²SCAN+rVV10", "program": "our DFT code", "energy_above_hull_meV_per_atom": 6, "magnetic_order_without_4f_moments": "none"}, "notes_on_the_results": {"notes": ["Two bands meet at the valence top, to within 5 meV.", "The remaining notes are on the crystal's structure and ground state.", "The ground state's band edges weren't searched for again with spin–orbit coupling, so its gap with that may be too wide."]}, "run_times": {"this_property": ["Our DFT code, r²SCAN+rVV10 single point with band energies, 6 runs (12 atoms, 3×3×3 k-mesh): from 10 s (bands at 53 k-points) to 28 s (bands at 289 k-points) on 16 vCPUs, summing to 1.9 min.", "BoltzTraP2, band interpolation and Boltzmann transport (12 atoms, 6 bands, 761 irreducible k-points): 27 s on 4 vCPUs (AMD EPYC).", "Together these used 33 vCPU-minutes."]}}